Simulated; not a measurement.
{"fragment": "TiI", "formula": "TiI", "covered_by": "Al(CH3)*, 8 in the cell, or 5.7 a nm²", "face": "Al₃Ti(110)", "about": "Part of a network of reactions for the thermal atomic layer deposition of Al3Ti on itself. The slab was cut from the crystal at rev-vdW-DF2's lattice (a = 3.833, c = 8.610 Å), and is 8.1 Å thick, with its lowest 57% of atoms held and Al outermost. In rev-vdW-DF2 it had the lowest surface energy of 23 endings of 9 low-index faces that aren't polar, each in its smallest cell, at chemical potentials midway between those of the film's equilibria with its two neighbouring solids. In rev-vdW-DF2's tests of this slab with Cl, CO and an adatom, a finer k-mesh than the energies' moved an energy of adsorption by up to 0.03 eV (1.9%), a wider cell (where the site was the same) by 0.007 eV (0.5%), and more held layers by 0.07 eV (4.5%), where the percentages are of those energies' mean size.", "method": "Plane-wave PAW DFT in our DFT code. rev-vdW-DF2 made the structures and vibrations, from starts that learned potentials proposed, and r²SCAN+rVV10, optB88-vdW and RPBE are single points on those structures. optB88-vdW is close kin to rev-vdW-DF2, so their agreement shows little. RPBE has no dispersion, so it binds large fragments too weakly, to the slab and to each other. A star marks what is adsorbed. Energies are electronic, with no zero-point energy unless they say so. PET-MAD ran with D3 dispersion. The slab is Al66Ti18, with its lowest 48 atoms held, in a cell of 1.40 nm² by 25 Å, with a dipole correction. Its k-mesh is 2×2 shifted for structures and 3×3 shifted for energies, which are extrapolated from a Gaussian smearing of 0.2 eV. Each energy had a search for lower electronic states. rev-vdW-DF2's also tested for a magnet, and the other methods have spin only where it found one. In a bond or a structure the slab's atoms are marked (s) and the layer's (l), and z is from the slab's highest atom under the layer alone. Atoms count as bonded within 1.22 times the sum of their covalent radii plus 0.1 Å, and hollows of different stacking aren't told apart. Wavenumbers are with the slab held still, so by the reduced mass the stretch of a bond to one of its atoms is too low, by up to about half where that atom is much the lighter. The layer is held still too, so the stretch of a heavy atom's bond to one of its light atoms can be several times too low. The layer's copies are spectators, and whatever the equation names is added to them. Every structure has that same count, which stay whole on the slab but are arranged anew, and its energy is taken against the layer alone, as its own search arranged it, which needn't be the lowest way. What is added can squeeze the spectators into the rest of a small cell, which can cost more than on a wide face at this coverage. Only a metal atom that is added, bare or in a complex, may bond to spectators, and not if one of its ligands is their like. Any other bond to one counts as another species, and so as another step. Whether such a layer would form, or last at a process's temperature, isn't tested here.", "the_layer_alone_in_rev-vdW-DF2": {"copies_by_their_bonds": {"Al to 5 Al": 3, "Al to 4 Al and 1 Ti": 2, "Al to 2 Al": 2, "Al to 3 Al and 1 Ti": 1}, "contacts_of_bonding_length_between_copies": {"Al–Al": 6}}, "known_errors": ["Against 9 binding energies of H, O and small molecules on Ru, Rh and Ir, derived from measurements, the mean absolute error was 0.33 eV (29% of the mean size) in rev-vdW-DF2, 0.49 (43%) in r²SCAN+rVV10, 0.33 (29%) in optB88-vdW and 0.29 (25%) in RPBE. In rev-vdW-DF2, all of them were too strong. RPBE's error is mostly that of NH₃ and two alkanes, which it binds too weakly or not at all. In rev-vdW-DF2, 7 differences between them of over 0.2 eV (0.61 on average) were 25% off, and 100% had the right sign. So rev-vdW-DF2 missed our pass mark (0.2 eV and 25%, with differences under 50% off and 85% right in sign). Trends between faces are barely tested. No measured case had a halogen, a precursor or a large ligand, or was on Mo or a compound.", "In all 26 whole reactions that were checked against tabulated enthalpies (of metal halides, carbonyls and RuO₄), all four methods put the way from the gaseous precursor to the film too far uphill, by a mean 1.6 to 1.9 eV a molecule (47% to 57% of the mean size). Their spread doesn't show this error, and how it's shared among the steps is unknown.", "That check is of clean faces. Among spectators only two values were checked, water's binding among O on Ru and CO's barrier to burning among O on Rh (with 0.44 of a layer, against the measured 0.5), and the mean absolute error was 0.18 eV (20% of the mean size) in rev-vdW-DF2, 0.33 (37%) in r²SCAN+rVV10, 0.18 (21%) in optB88-vdW and 0.27 (30%) in RPBE. These are too few for a pass.", "A lower arrangement may exist. A fragment that is no step's reactant has seldom had such a start.", "Of 161 random states and tops on covered faces, a search twice as long from another seed found one lower by over 0.1 eV for 29 (18%), by 1.12 eV at most, and only a higher one for 25. It found one for 1 of the 2 that had none.", "In 14 random cases with no spin in the narrower cells, VASP's r²SCAN+rVV10 gave the saddles' heights over their two ends within 0.008 eV of this program's on average (1.0% of their mean size), and 0.04 eV at worst."], "search": "The learned potential PET-MAD relaxed 68 starts, and then 32 changes to the lowest. Some were set aside, as it bonded to a spectator (4 starts). Another learned potential relaxed the lowest again. DFT relaxed 5 of the proposed structures.", "reaction": "Ti(solid) + HI(g) → TiI* + 0.5 H2(g)", "its_energy_eV": {"covered": {"rev-vdW-DF2": -2.1, "r²SCAN+rVV10": -2.22, "optB88-vdW": -2.12, "RPBE": -1.36, "range": "0.86 eV, 44% of their mean size (0.12 eV without RPBE)", "signs": "agree"}, "clean": {"rev-vdW-DF2": -1.54, "r²SCAN+rVV10": -1.94, "optB88-vdW": -1.62, "RPBE": -1.49}}, "rise_from_the_clean_face_eV": {"rev-vdW-DF2": -0.55, "r²SCAN+rVV10": -0.28, "optB88-vdW": -0.5, "RPBE": 0.13, "range": "0.68 eV, 186% of their mean size (0.27 eV without RPBE)", "signs": "differ, but only by RPBE's"}, "in_rev-vdW-DF2": {"bonded": "Ti to 4 Al and 1 Ti; I to 1 Al; Ti to a spectator's Al (×3)", "bonded_on_the_clean_face": "Ti to 5 Al", "bonds_to_the_slab_Å": {"Ti1–Al(s)": [2.73, 2.78, 2.9, 2.99], "Ti1–Ti(s)": [2.78], "I2–Al(s)": [3.03]}, "own_bonds_Å": {"Ti1–I2": 2.88}, "bader_charge_e": 0.24, "bader_charges_e": {"Ti1": 0.83, "I2": -0.58}, "work_function_eV": {"the_layer_alone": 4.33, "with_it": 4.3}, "wavenumbers_cm-1": "41 54 85 162 187 221", "to_the_nearest_spectators_Å": ["Ti1–Al(l) 2.77", "Ti1–Al(l) 2.84", "Ti1–Al(l) 3.11"], "structure_Å": "Ti1 0.00 0.00 1.26; I2 -0.40 -2.46 2.72; Ti(s) -0.09 -0.16 -1.51; Al(s) -1.43 -2.23 -0.12; Al(s) 1.35 1.93 -0.11; Al(s) 1.33 -2.17 -0.11; Al(s) -1.47 1.94 -0.10; Al(l) -0.04 2.66 2.02; Al(l) 2.84 -0.13 1.21; Al(l) -3.10 -0.09 1.06"}, "run_times": ["a search for a fragment's layers with the learned potential PET-MAD (194 atoms): 8,854 s on 16 vCPUs (AMD EPYC).", "anneals by molecular dynamics, and relaxations with a learned potential, and not DFT (124 atoms): 138 s on one shared H100.", "relaxations with a learned potential, and not DFT, 2 runs (124 to 126 atoms): 1 to 2 s each on one shared H100.", "rev-vdW-DF2 relaxation of a slab in our DFT code, 10 runs (124 to 126 atoms): 202 to 699 s each on 16 vCPUs (AMD EPYC, Intel Xeon).", "rev-vdW-DF2 single point on a slab in our DFT code, with a search for lower electronic states, 6 runs (124 to 126 atoms): 23 to 717 s each on 16 vCPUs (AMD EPYC, Intel Xeon).", "a search for a fragment's poses with the learned potential PET-MAD (86 atoms): 117 s on 16 vCPUs (AMD EPYC).", "a search for a fragment's poses among spectators with the learned potential PET-MAD (126 atoms): 825 s on 16 vCPUs (Intel Xeon).", "r²SCAN+rVV10 single point on a slab in our DFT code, with a search for lower electronic states, 3 runs (124 to 126 atoms): 127 to 216 s each on 16 vCPUs (AMD EPYC, Intel Xeon).", "optB88-vdW single point on a slab in our DFT code, with a search for lower electronic states, 3 runs (124 to 126 atoms): 47 to 62 s each on 16 vCPUs (AMD EPYC, Intel Xeon).", "RPBE single point on a slab in our DFT code, with a search for lower electronic states, 3 runs (124 to 126 atoms): 29 to 37 s each on 16 vCPUs (AMD EPYC).", "rev-vdW-DF2 force constants of an adsorbate by finite differences in our DFT code (126 atoms): 282 s on 16 vCPUs (Intel Xeon)."]}